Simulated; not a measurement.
{"formula": "Sr2CuAu4Al3", "space_group": "P-4m2", "property": "plasma frequency and Fermi velocity", "method": {"name": "r²SCAN", "program": "The DFT code and BoltzTraP2 26.3.1", "known_error": "In our tests on 28 metals, its plasma frequencies missed the measured ones by 13% in the median and were mostly too high, most of all in the magnets Fe and FeSn, at 1.7 and 2.6 times the measured."}, "notes": ["BoltzTraP2 interpolated the bands from 252 irreducible k-points. The sums over the Fermi surface are at 300 K, without spin–orbit coupling. The plasma frequency is Drude's, unscreened. All electrons are taken to have one mean free path λ, which isn't calculated. Correlations that make electrons heavier are left out."], "structure": {"cell": {"a": 4.536, "c": 10.226}, "sites": [["Sr", "2g", 0, 0.5, 0.245], ["Cu", "1a", 0, 0, 0], ["Au", "1c", 0.5, 0.5, 0.5], ["Au", "1d", 0, 0, 0.5], ["Au", "2g", 0, 0.5, 0.8728], ["Al", "1b", 0.5, 0.5, 0], ["Al", "2g", 0, 0.5, 0.623]], "relaxed_in": "r²SCAN", "starting_structure": "a calculated one from the Alexandria database"}, "values": {"plasma_frequency_eV": 4.83, "rms_fermi_velocity_1e5_m_per_s": 6.08, "resistivity_times_mean_free_path_1e-16_ohm_m2": 14.2, "lowest_plasma_frequency_eV": 3.49, "highest_plasma_frequency_eV": 5.37, "resistivity_times_mean_free_path_along_best_axis_1e-16_ohm_m2": 11.5, "resistivity_times_mean_free_path_along_worst_axis_1e-16_ohm_m2": 27.3}, "ground_state": {"method": "r²SCAN", "program": "dft", "energy_above_hull_meV_per_atom": 63, "magnetic_order": "none"}, "notes_on_the_results": {"notes": ["The plasma frequency is 5.37 eV in the ab plane and 3.49 along c, with a root mean square of 4.83. On their own k-mesh, these sums have 0.51 states per eV and atom at the Fermi level.", "The resistivity times λ is 11.5 × 10⁻¹⁶ Ω m² in the ab plane and 27.3 along c, with a harmonic mean of 14.2."]}, "run_times": {"this_property": ["r²SCAN single point with band energies (10 atoms, 216 k-points, bands at 50 k-points): 38 s on 4 vCPUs (AMD EPYC).", "r²SCAN single point with band energies, 4 runs (10 atoms, 216 k-points): from 12 s (bands at 105 k-points) to 36 s (bands at 320 k-points) on 16 vCPUs (AMD EPYC), summing to 1.8 min.", "BoltzTraP2, band interpolation and Boltzmann transport, 3 runs (10 atoms, 7 bands): from 5 s (252 irreducible k-points) to 7 s (105 irreducible k-points) on 4 vCPUs (AMD EPYC), summing to 19 s.", "Together these used 32 vCPU-minutes."]}}